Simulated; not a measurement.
{"formula": "Ba2AuIn3Al4", "space_group": "P-4m2", "property": "orbital make-up of the electronic states", "method": {"name": "r²SCAN, with Löwdin's projections of the states", "program": "our DFT code", "known_error": "In our tests on 61 crystals, our DFT code and VASP agreed within 0.05 eV on a centre and 1 point on a share nine times in ten, but another choice of orbitals often changes a share by 10 to 60% of itself, and typically moves a centre by 0.1 eV, or by 0.3 for an early metal's d and 0.7 for a metal's p."}, "notes": ["Our DFT code projects the states on free atoms' orbitals, made orthogonal by Löwdin's method, and our own script averages over energy, so counts and shares are approximate.", "A shell's centre is the mean energy of the middle 80% of its filled states, over all its element's atoms, and its marks are the means around their 10% and 90% points. Its count includes its share of the bonds, so a formally empty shell has one too.", "Energies are from the Fermi level, and states are counted down to −12 eV, or −17 for Ba 5p, In 5s, In 5p and Al 3p. A shell may have gaps between its marks, so its centre is a mean and needn't be a level. Weight in a distant band can pull a mark far out, and the centre too.", "Densities of states are of both spins, and are converged to about 5%, except beside narrow peaks and in dips. Those at the Fermi level are averaged over about 0.1 eV, so beside a steep edge they take in its tail.", "The rest of the states lies in shells that aren't named, such as most elements' outer s, or in no orbital, as between the atoms. Most metals' empty p shells aren't projected on, so their neighbours' counts and shares take in part of that weight.", "The empty d shell of Ba is projected on for the shares, and not for the counts.", "The d shell of Ba is wide enough to take in part of the neighbours' states, so its weight at the Fermi level can be too high.", "These states are calculated without spin–orbit coupling, which would split Au 5d, Ba 5p and In 5p."], "structure": {"cell": {"a": 4.702, "c": 11.552}, "sites": [["Ba", "2g", 0, 0.5, 0.2458], ["Au", "1a", 0, 0, 0], ["In", "1b", 0.5, 0.5, 0], ["In", "2g", 0, 0.5, 0.6366], ["Al", "1c", 0.5, 0.5, 0.5], ["Al", "1d", 0, 0, 0.5], ["Al", "2g", 0, 0.5, 0.8794]], "relaxed_in": "r²SCAN", "starting_structure": "a calculated one from the Alexandria database"}, "values": {"filled_shells": {"Ba 5p": {"electrons_per_atom": 5.9, "centre_eV": -13.66, "lower_mark_eV": -13.8, "upper_mark_eV": -12.9}, "Au 5d": {"electrons_per_atom": 9.7, "centre_eV": -4.75, "lower_mark_eV": -5.6, "upper_mark_eV": -3.5}, "In 5s": {"electrons_per_atom": 1.1, "centre_eV": -6.02, "lower_mark_eV": -8.4, "upper_mark_eV": -2.4}, "In 5p": {"electrons_per_atom": 2.5, "centre_eV": -2.79, "lower_mark_eV": -7.1, "upper_mark_eV": -0.6}, "Al 3p": {"electrons_per_atom": 2.3, "centre_eV": -2.89, "lower_mark_eV": -7.7, "upper_mark_eV": -0.5}}, "states_at_the_fermi_level_per_eV_per_atom": 0.34, "mean_states_per_eV_per_atom_in_ranges_from_the_fermi_level": {"−1.5 to 0 eV": 0.44, "−0.3 to 0 eV": 0.38, "0 to 0.3 eV": 0.33, "0 to 1.5 eV": 0.32}, "shares_at_the_fermi_level_percent": {"Al 3p": 37, "In 5p": 22, "Ba 5d": 22, "Au 5d": 3, "In 5s": 2, "the rest": 14}, "states_at_the_fermi_level_per_eV_per_atom_of_its_element": {"Ba 5d": 0.37, "Au 5d": 0.1, "In 5s": 0.021, "In 5p": 0.25, "Al 3p": 0.31}}, "ground_state": {"method": "r²SCAN", "program": "our DFT code", "energy_above_hull_meV_per_atom": 89, "magnetic_order": "none"}, "notes_on_the_results": {"notes": ["Within 1.5 eV of the Fermi level the density of states, per eV and atom and averaged over about 0.1 eV, is highest (0.59) at −0.55 eV. It stays above half of that from −2.93 to +0.28 eV, which reaches beyond those 1.5 eV. Within 1.5 eV of the Fermi level it is lowest (0.16) at +0.70 eV."]}, "run_times": {"this_property": ["Our DFT code, r²SCAN single point with density of states, 2 runs (10 atoms, 192 k-points, 1,176-point k-mesh for the density of states): 26 to 32 s each on 16 vCPUs (AMD EPYC).", "Of these, the runs added for the analysis of the shells (methods run: r²SCAN) used 8.5 vCPU-minutes.", "Of these, the runs added for the analysis of the Fermi level (methods run: r²SCAN) used 6.9 vCPU-minutes.", "A calculation may also rest on runs that weren't added for it."]}}